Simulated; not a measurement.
{"formula": "LaRuZn2", "space_group": "Pnma", "property": "relaxed structure and formation energy", "method": {"name": "r²SCAN", "program": "dft", "known_error": "On alloys and other crystals with few anions or none in our tests, it missed measured formation enthalpies by 0.05 eV per atom and volumes by 1.5% on average. Its competing phases and elements may have used any of our builds. Put on one zero, their energies agreed within 0.13 meV per atom in nine of ten, but about one magnetic run in fifty ended in another state."}, "notes": ["A learned potential took the relaxation's first steps, and DFT finished it. No distortion of lower symmetry was looked for, except any that an order of spins or orbitals brings, so the crystal may be unstable against one.", "The hull is built from a list of measured and predicted phases of these elements, in the same method. Most of those were relaxed by a learned potential and then loosely by DFT, which in a few left the potential's cell as it was.", "In our tests the cohesive energies of 22 transition metals missed by 0.4 eV per atom on average, and a compound carries its elements' errors in proportion.", "The states at the Fermi level are averaged over about 0.1 eV.", "The formation energy is relative to double hcp La, hcp Ru and hcp Zn.", "Our list of phases has no other structure of this formula, so none was compared."], "structure": {"cell": {"a": 7.643, "b": 7.174, "c": 5.705}, "sites": [["La", "4c", 0.0515, 0.25, 0.0798], ["Ru", "4c", 0.3617, 0.25, 0.8227], ["Zn", "8d", 0.1483, 0.0588, 0.5733]], "relaxed_in": "r²SCAN", "before_relaxation": {"source": "a guess, made by putting other elements into another crystal's structure, and relaxing or resizing it with learned potentials", "space_group": "Pnma", "cell": {"a": 7.747, "b": 7.296, "c": 5.518}, "sites": [["La", "4c", 0.0496, 0.25, 0.0776], ["Ru", "4c", 0.3713, 0.25, 0.8081], ["Zn", "8d", 0.1536, 0.0529, 0.5696]]}}, "values": {"formation_energy_eV_per_atom": -0.367, "energy_above_hull_meV_per_atom": 0, "cohesive_energy_eV_per_atom": 3.66, "band_gap_eV": 0.0, "states_at_fermi_level_per_eV_per_atom": 0.63, "unenhanced_sommerfeld_coefficient_mJ_per_K2_per_mol_of_atoms": 1.48, "density_g_per_cm3": 7.87, "volume_Å3_per_atom": 19.55, "magnetic_order": "none", "dimensions_of_bonding": 3, "is_polar": false, "nearest_neighbours_Å": {"Ru–Zn": 2.56, "Zn–Zn": 2.56, "La–Ru": 2.72}, "neighbours": {"La": "2 Ru at 2.72 and 2.79 Å (91° apart), 10 Zn at 3.19 to 3.48 Å and 2 La at 3.78 Å [1 more Ru at 3.70 Å]", "Ru": "6 Zn (2 at 2.56, 2 at 2.64 and 2 at 2.65 Å) and 2 La at 2.72 and 2.79 Å", "Zn": "2 Zn at 2.56 and 2.74 Å, 3 Ru (1 at 2.56, 1 at 2.64 and 1 at 2.65 Å) and 5 La at 3.19 to 3.48 Å [2 more Zn at 3.36 Å]"}, "shortest_distances_of_other_pairs_Å": {"Ru–Ru": 3.91}, "lowest_mixture_of_other_formulas": [{"formula": "La2RuZn4", "space_group": "P4/nmm", "share_of_atoms": 0.875, "formation_energy_eV_per_atom": -0.391, "structure_is_by_analogy": true}, {"formula": "Ru", "share_of_atoms": 0.125}], "energy_above_that_mixture_meV_per_atom": -25}, "notes_on_the_results": {"notes": ["No lower state came from starting with parallel or opposed spins."]}, "run_times": {"relaxation_and_ground_state": ["The learned potential PET-MAD, first guess at the structure, which DFT may not use (16 atoms): 14 s on 4 vCPUs (AMD EPYC).", "r²SCAN single point, 3 runs (16 atoms): from 16 s (108 k-points, light settings) to 20 s (36 k-points, spin-polarised) on 4 vCPUs (AMD EPYC), summing to 53 s.", "r²SCAN single point, 9 runs: from 9 s (16 atoms, 120 k-points, spin-polarised, light settings) to 24 s (32 atoms, 60 k-points, spin-polarised, light settings) on 16 vCPUs (AMD EPYC), summing to 2.3 min.", "r²SCAN relaxation (16 atoms, 120 k-points, 7 steps): 21 s on 16 vCPUs (AMD EPYC).", "r²SCAN single point with band energies (16 atoms, 160 k-points, bands at 148 k-points): 28 s on 16 vCPUs (AMD EPYC).", "Together these used 54 vCPU-minutes."]}}